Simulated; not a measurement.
{"formula": "BaSr4O5", "space_group": "C2/m", "property": "electronic permittivity and Born charges", "method": {"name": "HSE06 perturbation theory, with the ions held, on the structure from r²SCAN", "program": "dft", "known_error": "In our tests of HSE06 on 19 crystals without moments, the electronic permittivity was typically 2% from the measured one, and at worst 35% too low."}, "notes": ["Those differ slightly, which adds to the error of any difference between the runs, and can by itself fail a check.", "The indices and the reflectance, at normal incidence, hold well below the gap and above the vibrations, and the polarisability is by Clausius and Mossotti's relation. A single permittivity is a mean over directions, and the single index and the reflectance follow from the mean electronic permittivity. The principal indices are listed lowest first, and the birefringence is their spread.", "Tensors have x along a and y in the plane of a and b, and a Born tensor is that of the atom at its site's listed position, with a row for each direction of the field. An element's sites are numbered in the structure's order.", "The structure's stability wasn't tested in HSE06.", "The remaining notes are on the crystal's structure and ground state.", "The gap in r²SCAN is typically 20 to 30% too narrow, by our tests."], "caution": "Some of these results are doubtful; see the notes after them.", "structure": {"cell": {"a": 12.295, "b": 3.698, "c": 9.095, "beta": 119.55}, "sites": [["Ba", "2a", 0, 0, 0], ["Sr", "4i", 0.1982, 0, 0.7963], ["Sr", "4i", 0.399, 0, 0.5952], ["O", "2c", 0, 0, 0.5], ["O", "4i", 0.2038, 0, 0.309], ["O", "4i", 0.3943, 0, 0.108]], "relaxed_in": "r²SCAN", "starting_structure": "a calculated one from the Alexandria database"}, "values": {"electronic_permittivity": 3.44, "refractive_index": 1.86, "principal_refractive_indices": [1.855, 1.855, 1.857], "birefringence": 0.002, "reflectance_below_the_gap": 0.09, "electronic_polarisability_Å3_per_formula_unit": 19.3, "electronic_permittivity_tensor": [[3.44, 0, 0], [0, 3.44, 0], [0, 0, 3.45]], "born_charges_e": [{"site": "Ba", "mean": 2.66, "tensor": [[2.69, 0, 0], [0, 2.61, 0], [-0.03, 0, 2.69]]}, {"site": "Sr1", "mean": 2.41, "tensor": [[2.42, 0, -0.02], [0, 2.44, 0], [-0.02, 0, 2.37]]}, {"site": "Sr2", "mean": 2.41, "tensor": [[2.39, 0, 0.01], [0, 2.39, 0], [0.03, 0, 2.44]]}, {"site": "O1", "mean": -2.4, "tensor": [[-2.39, 0, 0.03], [0, -2.39, 0], [-0.03, 0, -2.41]]}, {"site": "O2", "mean": -2.46, "tensor": [[-2.41, 0, -0.12], [0, -2.35, 0], [-0.12, 0, -2.62]]}, {"site": "O3", "mean": -2.49, "tensor": [[-2.55, 0, 0.12], [0, -2.59, 0], [0.14, 0, -2.33]]}]}, "ground_state": {"method": "r²SCAN", "program": "dft", "energy_above_hull_meV_per_atom": 17, "magnetic_order": "none"}, "notes_on_the_results": {"notes": ["The field's k-mesh was a little too coarse. So HSE06's response is corrected by two thirds of the change that r²SCAN shows from that mesh to a converged one, since HSE06's electronic permittivity changed by about that share in our tests. Uncorrected, the mean electronic permittivity is 3.42."]}, "run_times": {"this_property": ["HSE06 single point (10 atoms, 24 k-points): 9 s on 16 vCPUs (AMD EPYC).", "HSE06 DFPT permittivity and Born charges with their ground state (10 atoms, 24 k-points): 6.3 min on 16 vCPUs (AMD EPYC).", "r²SCAN DFPT permittivity and Born charges with their ground state (10 atoms, 24 k-points): 63 s on 4 vCPUs (AMD EPYC).", "r²SCAN DFPT permittivity and Born charges with their ground state (10 atoms, 54 k-points, further k-points of its own for the field's response): 11 s on 16 vCPUs (AMD EPYC).", "Together these used 1.9 vCPU-hours."]}}